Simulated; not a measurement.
{"material": "amorphous As₄₆Te₅₄", "family": "infrared chalcogenide glasses", "design": {"base": "Te", "second": "As", "second_percent": 46, "third": null, "third_percent": 0, "fourth": null, "fourth_percent": 0}, "nominal_atomic_percent": {"As": 46.0, "Te": 54.0}, "method": "One cell of this glass. A learned potential (a NEP) made a melt of about 100 atoms at 1400 K. The DFT code then cooled it on r²SCAN+rVV10's own forces, from 1200 to 300 K at 14 K/ps under 0.3 GPa, at Γ, with large-core PAW datasets, a cutoff of 300 eV, a smearing of 0.15 eV, steps of 12 fs and a loose convergence of the electrons. It then relaxed the atoms and the volume at 0 K, with its usual datasets. One cell's values scatter about the glass's. The load was chosen to bring six trial glasses near their measured densities when a learned potential cooled them. So fast a quench leaves more disorder than a real glass has, and the composition may really crystallise or unmix. The DFT code calculated the cells in r²SCAN+rVV10 at Γ, without spin. A cell counts as relaxed if no force is over 0.15 eV/Å. A learned potential proposes how the ions follow a strain or a field, and directions in which it slides are pinned. That can leave one cell's modulus a fifth too high. The moduli are Voigt's averages, an upper bound. Neighbours are counted within 0.4 Å of the sum of their covalent radii but not across four-membered rings, and their means are over the atoms. The mean bond length averages each kind of bond's median. The formation energy is from the elements' crystals, in the same build and at the same cutoff but on their own k-meshes, with no correction. The electrons' responses are plain r²SCAN's. ε∞ and the Born charges are by perturbation theory, on a shifted 2×2×2 mesh. The spectrum is the DFT code's, of independent electrons on a 2×2×2 mesh, with the empty bands raised by HSE06's shift. Tauc's line is fitted where α is 100,000 to 400,000 per cm. The index is at 1550 nm, from that spectrum alone. The index leaves out the defects' absorption, below the Tauc gap or under 0.25 eV in r²SCAN. From that cut up to the foot of the range of Tauc's fit, or to 0.2 eV above the cut if that is higher, ε₂ is capped by a curve of Tauc's form, (1 − cut/E)², which is scaled to meet the spectrum there, so that ε₂ falls to zero with no step. That shape is a choice. The cut, and the share of ε₂ that the cap keeps, are the whole glass's. A nearly gapless cell's index can be a fifth from the others'.", "check_against_measurements": "None of these values has been checked against measurements.", "atoms_in_the_cell": {"As": 46, "Te": 54}, "density_g_per_cm3": 5.268, "youngs_modulus_gpa": null, "mean_coordination": 2.5, "mean_bond_length_angstrom": 2.628, "formation_energy_ev_per_atom": 0.12, "static_dielectric_constant": 21.133, "refractive_index": 4.084, "tauc_gap_ev": 0.751, "bulk_modulus_gpa": null, "shear_modulus_gpa": null, "electronic_dielectric_constant": 15.249, "hse06_gap_between_levels_at_gamma_ev": 0.926, "failures": [], "structure_relaxed_by_dft": {"cubic_cell_side_angstrom": 14.825, "positions_angstrom": {"As": [[0.21, 6.618, 9.072], [0.648, 3.036, 4.807], [5.649, 2.094, 8.569], [7.074, 4.358, 3.71], [14.687, 11.771, 6.93], [13.759, 14.036, 12.931], [10.305, 7.307, 14.44], [14.413, 9.605, 5.74], [5.332, 14.187, 2.625], [5.011, 7.047, 5.468], [6.784, 13.977, 10.594], [1.044, 12.839, 13.46], [11.534, 2.932, 10.562], [6.702, 14.726, 8.259], [13.114, 0.629, 6.94], [1.755, 9.483, 4.489], [2.405, 4.245, 6.091], [13.122, 9.667, 9.044], [10.266, 13.237, 5.16], [4.926, 13.25, 7.298], [11.822, 6.892, 12.485], [13.751, 1.081, 14.609], [14.799, 4.704, 3.114], [0.7, 9.401, 14.795], [6.639, 12.278, 1.744], [10.692, 4.012, 14.238], [5.08, 0.539, 0.391], [8.07, 14.646, 14.049], [3.144, 12.88, 8.993], [3.536, 0.003, 5.943], [2.401, 11.904, 4.312], [5.03, 10.649, 2.695], [7.408, 0.699, 3.064], [4.708, 5.766, 7.591], [12.772, 3.57, 2.187], [13.363, 5.925, 14.131], [8.377, 10.035, 10.974], [1.119, 3.367, 1.305], [0.243, 11.707, 0.73], [9.233, 14.367, 10.482], [10.907, 8.69, 5.106], [10.926, 5.111, 2.988], [0.361, 4.068, 12.327], [6.761, 11.206, 9.389], [7.395, 6.304, 5.22], [10.547, 4.871, 11.91]], "Te": [[9.738, 13.139, 12.766], [12.851, 10.316, 11.605], [10.485, 0.37, 6.918], [12.528, 7.804, 1.018], [9.896, 9.871, 14.143], [2.044, 1.612, 2.999], [7.243, 9.759, 13.349], [4.461, 11.223, 10.631], [0.16, 4.035, 9.71], [3.481, 1.229, 9.827], [8.028, 3.552, 14.619], [0.951, 6.442, 6.537], [10.922, 11.182, 8.88], [12.453, 1.404, 3.616], [5.278, 6.875, 12.793], [6.99, 9.122, 3.863], [9.014, 2.093, 11.001], [12.422, 7.167, 8.771], [3.046, 3.364, 12.886], [4.755, 8.662, 1.046], [2.569, 12.377, 1.757], [7.813, 5.877, 12.077], [1.011, 8.201, 2.256], [8.328, 7.616, 9.925], [0.687, 6.61, 12.718], [13.174, 14.252, 1.73], [3.474, 5.462, 4.009], [11.378, 1.582, 13.563], [0.174, 0.529, 11.043], [7.682, 13.686, 4.931], [4.407, 7.97, 8.969], [12.005, 6.229, 5.074], [3.179, 4.809, 0.452], [7.396, 5.652, 1.433], [12.724, 14.809, 9.446], [1.679, 0.931, 7.543], [9.44, 3.264, 4.108], [6.176, 9.515, 7.434], [9.629, 9.178, 2.85], [0.716, 11.03, 11.579], [12.617, 10.426, 4.06], [13.047, 3.327, 6.7], [3.182, 9.676, 13.847], [2.23, 10.81, 7.519], [7.219, 4.937, 7.498], [10.727, 3.781, 8.176], [5.801, 13.029, 14.12], [3.752, 5.521, 10.986], [5.759, 1.229, 11.878], [2.552, 0.718, 14.713], [9.256, 14.407, 1.519], [9.366, 11.17, 6.603], [5.097, 2.095, 5.983], [0.226, 13.257, 4.796]]}}, "notes_on_the_results": {"why_null": "Values of youngs_modulus_gpa, bulk_modulus_gpa and shear_modulus_gpa that aren't known to be sound are left out."}, "run_times": ["melt and quench on a learned NEP in LAMMPS, and an anneal on PET-MAD-S 1.6, of which only 4 hot melts are used here, 6 runs (100 atoms): 926 to 1,060 s each on 4 vCPUs (AMD EPYC).", "r²SCAN+rVV10 dynamics in the DFT code, for one of a quench's four stages, 16 runs (100 atoms): 154 to 243 s each on one H100.", "r²SCAN+rVV10 relaxation, 4 runs (100 atoms): 200 to 348 s each on 8 vCPUs (Intel Xeon).", "r²SCAN optical spectrum and HSE06 levels in the DFT code, 4 runs (100 atoms): 124 to 478 s each on 16 vCPUs (AMD EPYC, Intel Xeon).", "r²SCAN+rVV10 elastic constants in the DFT code, with the ions' moves proposed by the learned potential PET-MAD-S 1.6, 4 runs (100 atoms): 208 to 424 s each on 16 vCPUs (AMD EPYC, Intel Xeon).", "r²SCAN response to a field in the DFT code, 4 runs (100 atoms): 22 to 36 s each on one H100.", "r²SCAN+rVV10 force constants in the DFT code, along moves proposed by the learned potential PET-MAD-S 1.6, 4 runs (100 atoms): 155 to 231 s each on 16 vCPUs (AMD EPYC, Intel Xeon)."]}